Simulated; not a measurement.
{"formula": "ZnBr2", "space_group": "I4_1/acd", "property": "vacancy", "of": {"defect": "Br vacancy", "site": ["Br", "16d", 0, 0.25, 0.0042], "charge": 0}, "method": {"name": "r²SCAN+rVV10 supercell, relaxed in a fixed cell", "program": "dft", "known_error": "In 25 pure metals the vacancy's energy was 0.3 eV from the measured one on average and up to 1.1 eV off, and five vacancies other than O's in compounds with a gap were 0.2 to 1.1 eV too low; no alloy or metallic compound was checked, and of magnetic compounds only two oxides, whose O vacancies were 0.3 and 0.9 eV too high."}, "notes": ["It is in a supercell of 96 atoms that repeats every 11.2 Å.", "In the compound the chemical potential of Br is at most its element's, and wherever it is lower, the vacancy costs less by as much.", "Only the neutral defect was calculated, though in a crystal with a gap a charged one may cost less.", "An element's sites are numbered in the order in which the structure lists them.", "The remaining notes are on the crystal's structure and ground state.", "The gap of a halide in r²SCAN+rVV10 is typically 25 to 35% too narrow, by our tests."], "structure": {"origin_choice": 2, "cell": {"a": 11.204, "c": 21.837}, "sites": [["Zn", "32g", 0.1159, 0.1244, 0.3128], ["Br", "16d", 0, 0.25, 0.0042], ["Br", "16e", 0.2429, 0, 0.25], ["Br", "32g", 0.0082, -0.0015, 0.8755]], "relaxed_in": "r²SCAN+rVV10", "starting_structure": "a measured one from the Crystallography Open Database"}, "values": {"formation_energy_with_its_atom_put_in_its_element_eV": 3.27, "the_same_with_no_atom_moved_eV": 3.67, "element_as": "solid Br₂ (space group Cmce)", "change_of_net_moment_muB": 1.0}, "ground_state": {"method": "r²SCAN+rVV10", "program": "dft", "energy_above_hull_meV_per_atom": 0, "magnetic_order": "none"}, "notes_on_the_results": {"notes": ["Of the sites that DFT relaxed, the cheapest is Br1.", "Relaxing moves the nearest atoms: 2 Zn by 0.36 Å inwards. The only distance that shortens by 0.4 Å or more, to under 3.6 Å, is Zn–Zn, from 3.83 to 2.80 Å.", "The crystal's gap in r²SCAN+rVV10 is 3.74 eV, and the vacancy leaves 1.0 electrons in it, about 1.0 eV above the valence band, and 1.0 empty states in it, about 2.2 eV above the valence band.", "A learned potential (PET-OMat) gave DFT its first guesses, and found no other low minimum by pushing the atoms around this vacancy. DFT also started from the undistorted crystal, and that gave the form that counts. Also relaxed: Br3 from the undistorted crystal, 0.06 eV higher (its largest move is Zn's 0.61 Å, its shortest new contact is Zn–Zn at 2.85 Å and its highest filled level lies about 1.0 eV above the valence band); Br2, 0.17 eV higher (its largest move is Zn's 0.52 Å, its shortest new contact is Zn–Zn at 2.94 Å and its highest filled level lies about 1.1 eV above the valence band); Br3 from its first guess, 0.60 eV higher (its largest move is Zn's 1.84 Å, its shortest new contact is Zn–Zn at 2.62 Å and its highest filled level lies about 2.4 eV above the valence band); Br1 from its first guess, 0.97 eV higher."]}, "run_times": {"this_property": ["The learned potential PET-OMat, relaxations of a supercell with a vacancy (95 atoms, 3 defect positions): 84 s on 16 vCPUs (AMD EPYC).", "r²SCAN+rVV10 relaxation in a fixed cell, 13 runs (4 k-points): from 46 s (95 atoms, spin-polarised, 4 steps) to 2.1 min (95 atoms, 14 steps) on 16 vCPUs, summing to 15 min.", "r²SCAN+rVV10 single point, 20 runs: from 13 s (48 atoms, 16 k-points) to 1.9 min (95 atoms, 8 k-points, spin-polarised) on 16 vCPUs, summing to 19 min.", "r²SCAN+rVV10 single point (48 atoms, 8 k-points): 27 s on 4 vCPUs (Intel Xeon).", "Together these used 9.7 vCPU-hours.", "Its runs, timed or not, include those on the perfect crystal, but not any shared ones behind its element's energy."]}}